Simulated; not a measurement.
{"material": "TaC on α-Ga₂O₃(0001)", "family": "contacts to zinc oxide and gallium oxide", "design": {"semiconductor": "alpha-Ga2O3", "face": "(0001)", "contact": "TaC"}, "name": "TaC on α-Ga₂O₃(0001)", "semiconductor": "alpha-Ga2O3", "semiconductor_face": "(0001)", "contact": "TaC", "contact_structure": "rock salt", "contact_space_group": "Fm-3m", "spin": "none, so any magnetic order is left out", "terminating_element": null, "segregated_element": null, "method": "Periodic cells of alternating semiconductor and contact, each with two interfaces and its own orientation of the contact, which takes the strain. The learned potential PET-MAD chose each cell's endings and arrangement. Our DFT code then relaxed all but the semiconductor's middle in r²SCAN (PAW, 480 eV). A barrier joins r²SCAN's Fermi level to the bulk's HSE06 band edges through the electrostatic potential in that middle, with spin–orbit coupling in the valence edge. It and the interface energy are means of the cell's two interfaces. The interface energy is against the bulk semiconductor and the strained contact, whose strain energy is the learned potential's, at the chemical potentials given, which are in the middle of any range that is left free, and against the pure element for any added atoms. That with no reservoir has each cell at the potentials that favour it least, of those that the two crystals allow. A relaxation has settled once its forces are under 0.12 eV/Å and the next step promises under 0.03 eV, or once they are under 0.35 eV/Å and two steps have gained under 0.03 eV.", "check_against_measurements": {"summary": "This method failed its comparison with measurements on such contacts. Against published electron barriers of 28 contacts on ZnO and β-Ga₂O₃, it was 0.57 eV off (root mean square), and 0.28 eV too low on average. The difference between two contacts was 0.75 eV off, which is worse than the 0.25 eV of predicting none, as it makes barriers vary with the metal far more than measured ones do. Compounds and interface energies are unchecked. That comparison came before the search was made to favour stoichiometric faces, and a rerun of most of its cases was still worse than predicting none. The calculated gaps of ZnO and β-Ga₂O₃ are only 2.50 and 4.19 eV, against a measured 3.35 (as quoted in Allen's thesis, University of Canterbury, 2008) and 4.88 (as quoted by Mock et al., Physical Review B 96, 245205, 2017), so hole barriers are probably too low. So these values are this method's, and aren't known to be a real contact's.", "properties": {}}, "notes": ["every interface is clean and at 0 K; the search lets the outer 3 to 4 Å of each crystal mix, which for a reactive metal can take up most or all of the contact, as that may be only 11 Å thick", "the search is short and can miss the lowest arrangement, and the barriers have no image lowering or band bending", "the k-mesh is shifted to leave out the zone's centre, so states at a band's very edge aren't sampled; a negative barrier means that the Fermi level lies in the band, and its size is rough", "VASP supplied the band edges' small steps from the k-mesh to the true extrema, and the spin–orbit shift", "in choosing the cells, any more or less O than a stoichiometric face has was priced at whichever end of the semiconductor's range of chemical potentials favours it least"], "caution": "Some of these results are doubtful; see the notes after them.", "electron_barrier_eV": 0.08, "hole_barrier_eV": 4.54, "hse06_band_gap_eV": 4.62, "interface_energy_J_per_m2": -0.93, "interface_energy_with_no_reservoir_J_per_m2": 1.64, "values_are": "means over the cells", "cells_without_a_result": 0, "barrier_standard_error_eV": 0.19, "barrier_standard_error_is": "from the 0.27 eV by which such a contact's cells usually scatter", "chemical_potentials_against_the_elements_eV": {"Ga": -2.59, "O": -1.72, "Ta": -0.74, "C": -0.74}, "cells": [{"contact_face": "(111)", "contact_strains_percent": [3.4, 3.4], "area_angstrom2": 64.5, "formula": "C35Ga60O99Ta42", "electron_barrier_eV": 0.01, "hole_barrier_eV": 4.61, "interface_energy_J_per_m2": -0.9, "rough_electron_barriers_at_the_semiconductors_upper_and_lower_faces_from_the_field_in_its_middle_eV": [-0.21, 0.23], "k_mesh": [4, 4, 1], "largest_force_eV_per_angstrom": 0.103, "relaxation_settled": true, "thickest_mixed_layer_angstrom": 0.0, "contact_atoms": 77, "contact_atoms_over_3.6_angstrom_from_the_semiconductors": 49, "structure_from_the_learned_potential": {"lattice_angstrom": [[0.0, 8.633, 0.0], [-7.476, -4.317, 0.0], [-1.832, 3.263, 38.28]], "species": ["Ta", "Ta", "Ta", "Ta", "Ta", "Ta", "Ta", "C", "C", "C", "C", "C", "C", "C", "Ta", "Ta", "Ta", "Ta", "Ta", "Ta", "Ta", "O", "O", "O", "O", "O", "O", "O", "O", "O", "Ga", "Ga", "Ga", "Ga", "Ga", "Ga", "O", "O", "O", "O", "O", "O", "O", "O", "O", "Ga", "Ga", "Ga", "Ga", "Ga", "Ga", "O", "O", "O", "O", "O", "O", "O", "O", "O", "Ga", "Ga", "Ga", "Ga", "Ga", "Ga", "O", "O", "O", "O", "O", "O", "O", "O", "O", "Ga", "Ga", "Ga", "Ga", "Ga", "Ga", "O", "O", "O", "O", "O", "O", "O", "O", "O", "Ga", "Ga", "Ga", "Ga", "Ga", "Ga", "O", "O", "O", "O", "O", "O", "O", "O", "O", "Ga", "Ga", "Ga", "Ga", "Ga", "Ga", "O", "O", "O", "O", "O", "O", "O", "O", "O", "Ga", "Ga", "Ga", "Ga", "Ga", "Ga", "O", "O", "O", "O", "O", "O", "O", "O", "O", "Ga", "Ga", "Ga", "Ga", "Ga", "Ga", "O", "O", "O", "O", "O", "O", "O", "O", "O", "Ga", "Ga", "Ga", "Ga", "Ga", "Ga", "O", "O", "O", "O", "O", "O", "O", "O", "O", "Ga", "Ga", "Ga", "Ga", "Ga", "Ga", "O", "O", "O", "O", "O", "O", "O", "O", "O", "Ta", "Ta", "Ta", "Ta", "Ta", "Ta", "Ta", "C", "C", "C", "C", "C", "C", "C", "Ta", "Ta", "Ta", "Ta", "Ta", "Ta", "Ta", "C", "C", "C", "C", "C", "C", "C", "Ta", "Ta", "Ta", "Ta", "Ta", "Ta", "Ta", "C", "C", "C", "C", "C", "C", "C", "Ta", "Ta", "Ta", "Ta", "Ta", "Ta", "Ta", "C", "C", "C", "C", "C", "C", "C"], "cartesian_positions_angstrom": [[-1.423, 5.978, -15.457], [-5.675, 1.025, -15.443], [-6.735, 4.123, -15.443], [-0.331, 2.893, -15.431], [-3.459, 3.552, -15.423], [-2.426, 0.373, -15.384], [-4.509, -2.029, -15.378], [-6.365, -2.629, -14.267], [-5.265, 2.934, -14.176], [-2.111, 2.214, -14.129], [-7.436, 0.414, -14.122], [-0.985, 7.891, -14.109], [-4.251, -0.233, -14.031], [-3.141, 5.347, -14.033], [-3.935, 1.657, -13.164], [-7.081, 2.322, -13.113], [-4.995, 4.76, -13.093], [-1.666, 4.081, -13.017], [-6.081, -0.862, -12.981], [-0.605, 1.234, -12.932], [-2.697, -1.42, -12.908], [-1.29, 5.846, -11.837], [-6.298, -2.661, -11.708], [-1.769, 0.089, -11.619], [-1.354, 2.685, -11.416], [-4.288, 4.3, -11.287], [-6.512, 2.738, -11.279], [-4.068, 1.642, -11.245], [-6.641, -0.144, -11.203], [-3.676, -1.602, -11.133], [-2.434, 1.442, -10.332], [-7.434, 1.41, -10.311], [-4.905, 5.782, -10.272], [-4.964, 2.894, -9.996], [-7.447, -1.382, -9.912], [-2.556, -1.418, -9.617], [-0.876, 1.437, -9.132], [-0.792, 7.096, -9.103], [-0.793, 4.452, -9.075], [-5.732, 4.435, -9.047], [-5.728, -1.561, -9.044], [-3.224, 2.759, -9.025], [-3.242, 0.179, -8.975], [-5.954, 1.476, -8.982], [-3.448, 5.73, -8.903], [-7.446, 4.336, -8.187], [-5.016, 0.024, -8.147], [-2.478, 4.273, -8.126], [-2.526, 1.446, -7.508], [-7.458, 1.447, -7.508], [-4.969, 5.737, -7.484], [-1.511, -0.003, -6.81], [-1.714, 2.995, -6.78], [-6.508, -0.02, -6.779], [-6.722, 3.03, -6.781], [-4.216, -1.297, -6.774], [-1.722, 5.634, -6.773], [-6.722, -2.999, -6.776], [-4.254, 1.314, -6.747], [-3.994, 4.29, -6.734], [0.003, 2.872, -5.891], [-2.482, -1.435, -5.896], [-4.995, 2.877, -5.884], [-4.977, -0.002, -5.293], [-7.477, -4.315, -5.311], [-2.497, 4.317, -5.28], [-3.235, -0.123, -4.522], [-0.764, 1.566, -4.525], [-3.467, 2.868, -4.509], [-5.74, 4.193, -4.518], [-3.255, 5.89, -4.518], [-5.959, -1.446, -4.521], [-0.753, 4.191, -4.52], [-5.754, 1.566, -4.521], [-0.974, 7.19, -4.526], [-2.492, 1.439, -3.657], [-4.984, -2.878, -3.657], [0.0, 5.755, -3.657], [0.0, 2.878, -3.064], [-2.492, -1.439, -3.064], [-4.984, 2.878, -3.064], [-6.72, 0.128, -2.24], [-1.736, 2.75, -2.24], [-6.498, -2.878, -2.24], [-1.736, 0.128, -2.24], [-4.228, -1.567, -2.24], [-1.513, 5.755, -2.24], [-4.228, 4.445, -2.24], [-6.72, 2.75, -2.24], [-4.005, 1.439, -2.24], [-4.984, 0.0, -1.417], [-7.476, -4.316, -1.417], [-2.492, 4.316, -1.417], [-2.492, 1.439, -0.823], [-4.984, 5.755, -0.823], [-7.476, 1.439, -0.823], [-0.757, 1.311, 0.0], [-5.741, -1.311, 0.0], [-0.979, 4.316, 0.0], [-3.249, 5.627, 0.0], [-0.757, 7.322, 0.0], [-3.471, 0.0, 0.0], [-5.741, 1.311, 0.0], [-3.249, 3.006, 0.0], [-5.963, 4.316, 0.0], [0.0, 2.878, 0.823], [-2.492, -1.439, 0.823], [-4.984, 2.878, 0.823], [-4.984, 0.0, 1.417], [-7.476, -4.316, 1.417], [-2.492, 4.316, 1.417], [-4.228, 1.567, 2.24], [-6.72, -0.128, 2.24], [-4.005, -1.439, 2.24], [-6.72, -2.75, 2.24], [-1.736, -0.128, 2.24], [-6.498, 2.878, 2.24], [-1.736, 5.884, 2.24], [-4.228, 4.188, 2.24], [-1.513, 2.878, 2.24], [-2.492, 1.439, 3.064], [-4.984, -2.878, 3.064], [0.0, 5.755, 3.064], [0.0, 2.878, 3.657], [-2.492, -1.439, 3.657], [-4.984, 2.878, 3.657], [-5.751, -1.575, 4.517], [-3.236, 0.123, 4.518], [-5.963, 1.452, 4.518], [-0.769, 7.068, 4.534], [-5.736, 4.433, 4.535], [-0.969, 1.449, 4.535], [-3.251, 2.751, 4.525], [-0.756, 4.442, 4.525], [-3.467, 5.758, 4.525], [-4.984, 0.0, 5.257], [-7.476, -4.316, 5.32], [-2.492, 4.317, 5.308], [-2.478, 1.45, 5.892], [-4.98, -2.894, 5.892], [-0.015, 5.761, 5.891], [-6.51, 0.018, 6.744], [-4.203, 1.314, 6.746], [-4.236, -1.331, 6.745], [-6.749, 3.004, 6.791], [-1.499, 0.026, 6.791], [-6.702, -3.03, 6.792], [-1.743, 5.623, 6.796], [-3.996, 4.31, 6.794], [-1.733, 3.016, 6.796], [-5.0, 2.873, 7.481], [-7.462, -1.45, 7.483], [-2.488, 7.21, 7.482], [-4.983, 0.001, 8.071], [-2.49, 4.316, 8.194], [0.001, 8.633, 8.216], [-5.647, 1.582, 8.945], [-3.281, -0.215, 8.946], [-6.019, -1.365, 8.947], [-5.694, 4.229, 9.048], [-0.811, 1.585, 9.052], [-0.964, 7.135, 9.049], [-3.332, 5.784, 9.128], [-0.798, 4.311, 9.13], [-3.338, 2.854, 9.131], [-5.12, -2.76, 9.855], [-7.304, 1.501, 9.856], [-2.521, 1.259, 9.856], [-4.868, 2.881, 10.295], [-2.544, 7.093, 10.297], [-0.056, 2.975, 10.298], [-6.57, 2.756, 11.164], [-1.803, -0.005, 11.167], [-6.572, -2.748, 11.168], [-3.924, 1.439, 11.307], [-6.759, 0.196, 11.311], [-4.264, -1.64, 11.31], [-4.262, 3.943, 11.812], [-1.923, 6.036, 11.812], [-1.284, 2.966, 11.814], [-4.984, 0.007, 12.759], [-0.654, 4.803, 12.969], [-2.986, 2.479, 12.969], [-3.83, 5.656, 12.97], [-6.12, 3.121, 13.049], [-1.709, -0.586, 13.049], [-7.13, -2.55, 13.05], [-3.536, -1.136, 14.042], [-6.69, -0.697, 14.044], [-4.728, 1.818, 14.049], [-2.49, 4.311, 14.079], [-5.649, 4.935, 14.11], [-1.455, 1.266, 14.115], [-0.376, 6.733, 14.116], [-5.295, -1.828, 15.297], [-6.407, 1.17, 15.299], [-3.252, 0.631, 15.302], [-4.262, 3.696, 15.368], [-1.08, 3.083, 15.37], [-2.14, 6.146, 15.371], [-0.001, 8.625, 15.424], [-3.919, 5.532, 16.639], [-4.984, -0.01, 16.635], [-7.098, -2.462, 16.628], [-1.802, -0.61, 16.631], [-6.055, 3.049, 16.63], [-0.718, 4.932, 16.639], [-2.84, 2.46, 16.64], [-6.777, -0.638, 17.86], [-0.356, 6.774, 17.868], [-2.49, 4.31, 17.893], [-4.635, 1.855, 17.861], [-1.421, 1.228, 17.872], [-3.542, -1.253, 17.862], [-5.698, 4.928, 17.865], [-5.351, -1.857, 19.112], [-6.41, 1.229, 19.112], [-1.063, 3.072, 19.12], [-3.202, 0.606, 19.102], [0.004, 8.622, 19.115], [-2.137, 6.155, 19.119], [-4.275, 3.692, 19.115], [-0.698, 4.927, 20.354], [-1.783, -0.62, 20.352], [-3.948, 5.537, 20.362], [-6.045, 3.089, 20.372], [-2.842, 2.445, 20.36], [-4.986, -0.006, 20.358], [-7.122, -2.488, 20.374], [-6.75, -0.622, 21.59], [-0.349, 6.761, 21.601], [-2.514, 4.308, 21.588], [-4.627, 1.846, 21.581], [-1.438, 1.213, 21.597], [-3.553, -1.233, 21.576], [-5.698, 4.926, 21.613]]}, "structure_relaxed_in_r2scan": {"lattice_angstrom": [[0.0, 8.633, 0.0], [-7.476, -4.317, 0.0], [-1.802, 3.289, 38.324]], "species": ["Ta", "Ta", "Ta", "Ta", "Ta", "Ta", "Ta", "C", "C", "C", "C", "C", "C", "C", "Ta", "Ta", "Ta", "Ta", "Ta", "Ta", "Ta", "O", "O", "O", "O", "O", "O", "O", "O", "O", "Ga", "Ga", "Ga", "Ga", "Ga", "Ga", "O", "O", "O", "O", "O", "O", "O", "O", "O", "Ga", "Ga", "Ga", "Ga", "Ga", "Ga", "O", "O", "O", "O", "O", "O", "O", "O", "O", "Ga", "Ga", "Ga", "Ga", "Ga", "Ga", "O", "O", "O", "O", "O", "O", "O", "O", "O", "Ga", "Ga", "Ga", "Ga", "Ga", "Ga", "O", "O", "O", "O", "O", "O", "O", "O", "O", "Ga", "Ga", "Ga", "Ga", "Ga", "Ga", "O", "O", "O", "O", "O", "O", "O", "O", "O", "Ga", "Ga", "Ga", "Ga", "Ga", "Ga", "O", "O", "O", "O", "O", "O", "O", "O", "O", "Ga", "Ga", "Ga", "Ga", "Ga", "Ga", "O", "O", "O", "O", "O", "O", "O", "O", "O", "Ga", "Ga", "Ga", "Ga", "Ga", "Ga", "O", "O", "O", "O", "O", "O", "O", "O", "O", "Ga", "Ga", "Ga", "Ga", "Ga", "Ga", "O", "O", "O", "O", "O", "O", "O", "O", "O", "Ga", "Ga", "Ga", "Ga", "Ga", "Ga", "O", "O", "O", "O", "O", "O", "O", "O", "O", "Ta", "Ta", "Ta", "Ta", "Ta", "Ta", "Ta", "C", "C", "C", "C", "C", "C", "C", "Ta", "Ta", "Ta", "Ta", "Ta", "Ta", "Ta", "C", "C", "C", "C", "C", "C", "C", "Ta", "Ta", "Ta", "Ta", "Ta", "Ta", "Ta", "C", "C", "C", "C", "C", "C", "C", "Ta", "Ta", "Ta", "Ta", "Ta", "Ta", "Ta", "C", "C", "C", "C", "C", "C", "C"], "cartesian_positions_angstrom": [[-1.455, 5.947, -15.406], [-5.713, 1.035, -15.394], [-6.752, 4.084, -15.396], [-0.361, 2.876, -15.408], [-3.525, 3.542, -15.416], [-2.425, 0.363, -15.33], [-4.574, -2.028, -15.374], [-6.384, -2.653, -14.217], [-5.306, 2.913, -14.115], [-2.124, 2.201, -14.08], [-7.445, 0.389, -14.083], [-1.018, 7.867, -14.079], [-4.26, -0.228, -14.025], [-3.173, 5.298, -14.034], [-3.96, 1.647, -13.13], [-7.14, 2.296, -13.048], [-5.006, 4.735, -13.056], [-1.665, 4.067, -12.957], [-6.075, -0.885, -12.935], [-0.631, 1.157, -12.863], [-2.769, -1.496, -12.924], [-1.341, 5.822, -11.73], [-6.355, -2.659, -11.604], [-1.766, 0.02, -11.468], [-1.387, 2.663, -11.348], [-4.281, 4.288, -11.219], [-6.532, 2.738, -11.199], [-4.094, 1.602, -11.172], [-6.671, -0.143, -11.145], [-3.778, -1.572, -11.134], [-2.457, 1.432, -10.31], [-7.444, 1.388, -10.284], [-4.906, 5.782, -10.262], [-4.975, 2.89, -10.01], [-7.452, -1.416, -9.927], [-2.519, -1.383, -9.747], [-0.905, 1.442, -9.043], [-0.803, 7.077, -9.025], [-0.776, 4.43, -9.008], [-5.727, 4.432, -8.982], [-5.736, -1.576, -8.984], [-3.238, 2.755, -8.966], [-3.23, 0.15, -8.922], [-5.96, 1.473, -8.919], [-3.424, 5.773, -8.894], [-7.454, 4.319, -8.19], [-5.003, 0.015, -8.164], [-2.488, 4.294, -8.15], [-2.514, 1.455, -7.525], [-7.464, 1.437, -7.52], [-4.981, 5.743, -7.512], [-1.509, 0.013, -6.745], [-1.724, 3.003, -6.729], [-6.501, -0.008, -6.726], [-6.729, 3.016, -6.734], [-4.225, -1.309, -6.724], [-1.721, 5.626, -6.721], [-6.72, -3.006, -6.725], [-4.238, 1.312, -6.705], [-3.997, 4.315, -6.7], [0.004, 2.873, -5.898], [-2.483, -1.433, -5.907], [-4.99, 2.88, -5.9], [-4.978, -0.003, -5.311], [-7.478, -4.315, -5.322], [-2.492, 4.318, -5.301], [-3.244, -0.128, -4.48], [-0.756, 1.566, -4.484], [-3.468, 2.878, -4.473], [-5.745, 4.188, -4.48], [-3.247, 5.886, -4.48], [-5.962, -1.438, -4.479], [-0.756, 4.186, -4.478], [-5.744, 1.565, -4.484], [-0.978, 7.198, -4.483], [-2.492, 1.439, -3.657], [-4.984, -2.878, -3.657], [0.0, 5.755, -3.657], [0.0, 2.878, -3.064], [-2.492, -1.439, -3.064], [-4.984, 2.878, -3.064], [-6.72, 0.128, -2.24], [-1.736, 2.75, -2.24], [-6.498, -2.878, -2.24], [-1.736, 0.128, -2.24], [-4.228, -1.567, -2.24], [-1.513, 5.755, -2.24], [-4.228, 4.445, -2.24], [-6.72, 2.75, -2.24], [-4.005, 1.439, -2.24], [-4.984, 0.0, -1.417], [-7.476, -4.316, -1.417], [-2.492, 4.316, -1.417], [-2.492, 1.439, -0.823], [-4.984, 5.755, -0.823], [-7.476, 1.439, -0.823], [-0.757, 1.311, 0.0], [-5.741, -1.311, 0.0], [-0.979, 4.316, 0.0], [-3.249, 5.627, 0.0], [-0.757, 7.322, 0.0], [-3.471, 0.0, 0.0], [-5.741, 1.311, 0.0], [-3.249, 3.006, 0.0], [-5.963, 4.316, 0.0], [0.0, 2.878, 0.823], [-2.492, -1.439, 0.823], [-4.984, 2.878, 0.823], [-4.984, 0.0, 1.417], [-7.476, -4.316, 1.417], [-2.492, 4.316, 1.417], [-4.228, 1.567, 2.24], [-6.72, -0.128, 2.24], [-4.005, -1.439, 2.24], [-6.72, -2.75, 2.24], [-1.736, -0.128, 2.24], [-6.498, 2.878, 2.24], [-1.736, 5.884, 2.24], [-4.228, 4.188, 2.24], [-1.513, 2.878, 2.24], [-2.492, 1.439, 3.064], [-4.984, -2.878, 3.064], [0.0, 5.755, 3.064], [0.0, 2.878, 3.657], [-2.492, -1.439, 3.657], [-4.984, 2.878, 3.657], [-5.745, -1.573, 4.48], [-3.243, 0.128, 4.479], [-5.966, 1.444, 4.48], [-0.761, 7.067, 4.496], [-5.741, 4.441, 4.497], [-0.975, 1.441, 4.497], [-3.246, 2.749, 4.486], [-0.76, 4.447, 4.485], [-3.471, 5.752, 4.485], [-4.984, -0.001, 5.273], [-7.477, -4.318, 5.337], [-2.492, 4.316, 5.311], [-2.479, 1.444, 5.901], [-4.985, -2.891, 5.9], [-0.011, 5.762, 5.9], [-6.509, 0.004, 6.699], [-4.218, 1.317, 6.695], [-4.225, -1.322, 6.698], [-6.73, 3.01, 6.741], [-1.505, 0.008, 6.744], [-6.719, -3.018, 6.741], [-1.751, 5.621, 6.735], [-3.993, 4.306, 6.738], [-1.731, 3.02, 6.74], [-4.989, 2.879, 7.503], [-7.474, -1.446, 7.509], [-2.486, 7.195, 7.513], [-4.985, -0.001, 8.079], [-2.491, 4.316, 8.191], [0.001, 8.634, 8.235], [-5.672, 1.578, 8.896], [-3.278, -0.195, 8.903], [-6.01, -1.381, 8.906], [-5.683, 4.24, 8.98], [-0.826, 1.591, 8.983], [-0.969, 7.131, 8.984], [-3.323, 5.818, 9.032], [-0.777, 4.288, 9.046], [-3.374, 2.846, 9.04], [-5.12, -2.764, 9.872], [-7.316, 1.503, 9.857], [-2.524, 1.267, 9.867], [-4.869, 2.883, 10.285], [-2.564, 7.091, 10.297], [-0.063, 2.978, 10.296], [-6.581, 2.778, 11.087], [-1.808, -0.009, 11.108], [-6.591, -2.762, 11.111], [-3.934, 1.454, 11.252], [-6.775, 0.197, 11.259], [-4.26, -1.681, 11.264], [-4.251, 3.968, 11.723], [-1.895, 6.006, 11.716], [-1.334, 2.945, 11.711], [-5.015, 0.088, 12.766], [-0.633, 4.872, 12.946], [-2.971, 2.483, 12.939], [-3.812, 5.628, 12.957], [-6.151, 3.11, 13.01], [-1.742, -0.561, 13.031], [-7.125, -2.543, 13.02], [-3.533, -1.152, 14.03], [-6.738, -0.699, 14.04], [-4.717, 1.869, 14.058], [-2.472, 4.306, 14.052], [-5.669, 4.937, 14.07], [-1.452, 1.266, 14.08], [-0.387, 6.755, 14.09], [-5.302, -1.804, 15.255], [-6.393, 1.18, 15.285], [-3.239, 0.621, 15.313], [-4.276, 3.736, 15.336], [-1.113, 3.081, 15.346], [-2.11, 6.126, 15.368], [-0.003, 8.63, 15.432], [-3.915, 5.547, 16.623], [-4.986, 0.001, 16.615], [-7.107, -2.466, 16.611], [-1.799, -0.603, 16.625], [-6.054, 3.065, 16.62], [-0.707, 4.92, 16.634], [-2.859, 2.471, 16.629], [-6.788, -0.651, 17.851], [-0.377, 6.802, 17.881], [-2.485, 4.306, 17.923], [-4.655, 1.869, 17.867], [-1.426, 1.246, 17.916], [-3.536, -1.275, 17.863], [-5.687, 4.942, 17.898], [-5.339, -1.839, 19.13], [-6.402, 1.229, 19.135], [-1.069, 3.08, 19.145], [-3.221, 0.614, 19.128], [0.007, 8.618, 19.145], [-2.134, 6.171, 19.146], [-4.274, 3.692, 19.15], [-0.693, 4.918, 20.361], [-1.769, -0.626, 20.408], [-3.928, 5.543, 20.393], [-6.033, 3.106, 20.423], [-2.832, 2.491, 20.401], [-4.964, -0.028, 20.405], [-7.136, -2.478, 20.368], [-6.761, -0.61, 21.652], [-0.348, 6.779, 21.666], [-2.495, 4.317, 21.672], [-4.618, 1.845, 21.651], [-1.442, 1.221, 21.659], [-3.562, -1.228, 21.653], [-5.696, 4.932, 21.668]]}}, {"contact_face": "(111)", "contact_strains_percent": [3.4, 3.4], "area_angstrom2": 64.5, "formula": "C35Ga54O90Ta42", "electron_barrier_eV": 0.16, "hole_barrier_eV": 4.47, "interface_energy_J_per_m2": -0.96, "k_mesh": [4, 4, 1], "largest_force_eV_per_angstrom": 0.11, "relaxation_settled": true, "thickest_mixed_layer_angstrom": 0.0, "contact_atoms": 77, "contact_atoms_over_3.6_angstrom_from_the_semiconductors": 49, "structure_from_the_learned_potential": {"lattice_angstrom": [[0.0, 8.633, 0.0], [-7.476, -4.317, 0.0], [-3.388, -1.559, 36.059]], "species": ["Ta", "Ta", "Ta", "Ta", "Ta", "Ta", "Ta", "C", "C", "C", "C", "C", "C", "C", "Ta", "Ta", "Ta", "Ta", "Ta", "Ta", "Ta", "O", "O", "O", "O", "O", "O", "O", "O", "O", "Ga", "Ga", "Ga", "Ga", "Ga", "Ga", "O", "O", "O", "O", "O", "O", "O", "O", "O", "Ga", "Ga", "Ga", "Ga", "Ga", "Ga", "O", "O", "O", "O", "O", "O", "O", "O", "O", "Ga", "Ga", "Ga", "Ga", "Ga", "Ga", "O", "O", "O", "O", "O", "O", "O", "O", "O", "Ga", "Ga", "Ga", "Ga", "Ga", "Ga", "O", "O", "O", "O", "O", "O", "O", "O", "O", "Ga", "Ga", "Ga", "Ga", "Ga", "Ga", "O", "O", "O", "O", "O", "O", "O", "O", "O", "Ga", "Ga", "Ga", "Ga", "Ga", "Ga", "O", "O", "O", "O", "O", "O", "O", "O", "O", "Ga", "Ga", "Ga", "Ga", "Ga", "Ga", "O", "O", "O", "O", "O", "O", "O", "O", "O", "Ga", "Ga", "Ga", "Ga", "Ga", "Ga", "O", "O", "O", "O", "O", "O", "O", "O", "O", "Ga", "Ga", "Ga", "Ga", "Ga", "Ga", "O", "O", "O", "O", "O", "O", "O", "O", "O", "Ta", "Ta", "Ta", "Ta", "Ta", "Ta", "Ta", "C", "C", "C", "C", "C", "C", "C", "Ta", "Ta", "Ta", "Ta", "Ta", "Ta", "Ta", "C", "C", "C", "C", "C", "C", "C", "Ta", "Ta", "Ta", "Ta", "Ta", "Ta", "Ta", "C", "C", "C", "C", "C", "C", "C", "Ta", "Ta", "Ta", "Ta", "Ta", "Ta", "Ta", "C", "C", "C", "C", "C", "C", "C"], "cartesian_positions_angstrom": [[-1.552, 2.586, -15.449], [-4.739, 3.167, -15.441], [-2.594, 5.635, -15.421], [-3.699, 0.112, -15.4], [-6.955, 0.683, -15.397], [-0.552, 8.159, -15.389], [-5.876, -2.35, -15.367], [-4.048, -1.738, -14.238], [-5.188, 1.299, -14.121], [-6.166, 4.449, -14.103], [-0.874, 6.308, -14.093], [-2.963, 3.8, -14.094], [-7.234, -1.147, -14.072], [-1.955, 0.648, -14.042], [-6.555, 2.621, -13.157], [-3.357, 1.924, -13.085], [-4.361, 5.053, -13.085], [-0.178, 1.394, -12.996], [-5.422, -0.502, -12.974], [-1.168, 4.409, -12.938], [-2.399, -1.303, -12.862], [-1.672, 2.511, -11.798], [-4.243, -1.762, -11.701], [-6.959, -0.11, -11.468], [-1.639, 5.811, -11.462], [-4.373, 4.267, -11.283], [-4.119, 1.533, -11.274], [-6.546, 2.723, -11.243], [-6.771, -2.763, -11.213], [-1.991, -0.286, -11.135], [-0.028, 5.714, -10.313], [-2.5, 1.362, -10.282], [-5.044, -2.908, -10.276], [-4.989, 2.845, -9.994], [-7.436, -1.474, -9.92], [-2.447, 7.218, -9.67], [-0.806, 4.354, -9.133], [-5.729, -1.535, -9.06], [-3.262, 2.751, -9.064], [-3.444, 5.771, -9.065], [-0.976, 1.438, -9.056], [-5.967, 1.415, -9.026], [-5.725, 4.41, -8.98], [-0.73, 7.032, -8.959], [-3.275, 0.111, -8.912], [-2.492, 4.281, -8.186], [-7.453, -4.299, -8.149], [-5.02, 0.01, -8.129], [-2.517, 1.431, -7.495], [-7.455, 1.47, -7.496], [-4.981, 5.738, -7.494], [-1.738, 5.621, -6.799], [-6.516, -0.01, -6.779], [-1.731, 3.001, -6.782], [-6.731, -2.987, -6.779], [-3.986, 4.301, -6.776], [-1.506, -0.013, -6.773], [-4.23, -1.319, -6.762], [-4.254, 1.315, -6.739], [-6.704, 3.03, -6.742], [-0.008, 2.879, -5.894], [-2.493, -1.448, -5.895], [-4.979, 2.883, -5.882], [-4.982, 0.001, -5.281], [-7.48, -4.32, -5.293], [-2.491, 4.316, -5.309], [-3.239, -0.126, -4.516], [-0.765, 1.569, -4.521], [-3.466, 2.873, -4.516], [-5.735, 4.199, -4.518], [-3.255, 5.883, -4.523], [-5.963, -1.444, -4.518], [-0.754, 4.194, -4.524], [-5.75, 1.568, -4.508], [-0.98, 7.181, -4.521], [-2.492, 1.439, -3.657], [-4.984, -2.878, -3.657], [0.0, 5.755, -3.657], [0.0, 2.878, -3.064], [-2.492, -1.439, -3.064], [-4.984, 2.878, -3.064], [-6.72, 0.128, -2.24], [-1.736, 2.75, -2.24], [-6.498, -2.878, -2.24], [-1.736, 0.128, -2.24], [-4.228, -1.567, -2.24], [-1.513, 5.755, -2.24], [-4.228, 4.445, -2.24], [-6.72, 2.75, -2.24], [-4.005, 1.439, -2.24], [-4.984, 0.0, -1.417], [-7.476, -4.316, -1.417], [-2.492, 4.316, -1.417], [-2.492, 1.439, -0.823], [-4.984, 5.755, -0.823], [-7.476, 1.439, -0.823], [-0.757, 1.311, 0.0], [-5.741, -1.311, 0.0], [-0.979, 4.316, 0.0], [-3.249, 5.627, 0.0], [-0.757, 7.322, 0.0], [-3.471, 0.0, 0.0], [-5.741, 1.311, 0.0], [-3.249, 3.006, 0.0], [-5.963, 4.316, 0.0], [0.0, 2.878, 0.823], [-2.492, -1.439, 0.823], [-4.984, 2.878, 0.823], [-4.984, 0.0, 1.417], [-7.476, -4.316, 1.417], [-2.492, 4.316, 1.417], [-4.228, 1.567, 2.24], [-6.72, -0.128, 2.24], [-4.005, -1.439, 2.24], [-6.72, -2.75, 2.24], [-1.736, -0.128, 2.24], [-6.498, 2.878, 2.24], [-1.736, 5.884, 2.24], [-4.228, 4.188, 2.24], [-1.513, 2.878, 2.24], [-2.492, 1.439, 3.064], [-4.984, -2.878, 3.064], [0.0, 5.755, 3.064], [0.0, 2.878, 3.657], [-2.492, -1.439, 3.657], [-4.984, 2.878, 3.657], [-5.742, -1.589, 4.525], [-3.257, 0.128, 4.513], [-5.953, 1.452, 4.53], [-0.756, 7.055, 4.522], [-5.74, 4.439, 4.527], [-0.984, 1.457, 4.501], [-3.262, 2.758, 4.53], [-0.734, 4.446, 4.499], [-3.476, 5.758, 4.543], [-4.995, -0.012, 5.257], [-7.487, -4.303, 5.261], [-2.463, 4.316, 5.26], [-2.496, 1.472, 5.897], [-5.012, -2.892, 5.937], [0.025, 5.744, 5.913], [-1.543, 0.006, 6.671], [-1.751, 5.591, 6.713], [-6.516, -0.034, 6.731], [-1.751, 3.0, 6.775], [-6.711, 3.008, 6.8], [-4.194, 1.321, 6.81], [-4.199, -1.32, 6.808], [-6.722, -2.994, 6.816], [-4.096, 4.312, 6.865], [-2.455, 7.163, 7.452], [-4.986, 2.833, 7.682], [-0.024, 2.863, 7.754], [-5.037, 0.042, 8.034], [-0.066, 8.6, 8.041], [-2.533, 4.32, 8.069], [-1.222, 7.33, 8.89], [-5.778, 1.606, 8.96], [-0.907, 4.151, 8.994], [-0.734, 1.459, 9.025], [-5.958, -1.273, 9.034], [-3.254, 5.772, 9.198], [-3.575, 3.096, 9.203], [-3.63, -0.08, 9.442], [-6.132, 4.148, 9.54], [-2.314, 7.187, 10.619], [-4.222, 4.659, 10.689], [-3.123, 1.572, 10.72], [-6.351, 2.294, 10.751], [-5.269, -0.889, 10.839], [-7.481, -3.318, 10.839], [-0.997, 4.114, 10.912], [-0.403, 7.776, 11.796], [-4.597, 2.817, 11.817], [-5.653, -2.724, 11.845], [-6.693, 0.375, 11.854], [-2.438, 5.354, 11.846], [-1.452, 2.271, 11.879], [-3.518, -0.231, 11.99], [-4.961, 1.044, 13.12], [-0.671, 6.0, 13.144], [-2.877, 3.49, 13.146], [-1.738, 0.386, 13.151], [-3.88, -2.126, 13.173], [-7.09, -1.503, 13.192], [-6.0, 4.081, 13.196], [-2.105, 7.172, 14.426], [-1.048, 4.091, 14.405], [-7.441, -3.329, 14.437], [-4.256, 4.698, 14.446], [-3.175, 1.632, 14.427], [-6.38, 2.235, 14.43], [-5.314, -0.841, 14.432], [-5.67, -2.694, 15.667], [-4.614, 2.856, 15.672], [-3.535, -0.234, 15.663], [-0.324, 7.793, 15.66], [-6.754, 0.382, 15.647], [-2.449, 5.298, 15.644], [-1.385, 2.25, 15.649], [-3.885, -2.082, 16.908], [-2.811, 3.466, 16.908], [-1.752, 0.385, 16.907], [-6.026, 4.093, 16.919], [-4.961, 0.998, 16.896], [-0.694, 5.94, 16.909], [-7.096, -1.457, 16.91], [-7.455, -3.324, 18.15], [-6.379, 2.233, 18.147], [-5.314, -0.834, 18.156], [-2.117, 7.157, 18.176], [-1.044, 4.103, 18.166], [-4.216, 4.713, 18.167], [-3.175, 1.613, 18.147], [-5.67, -2.69, 19.386], [-4.601, 2.846, 19.368], [-3.532, -0.228, 19.386], [-0.333, 7.79, 19.384], [-6.72, 0.387, 19.379], [-2.474, 5.32, 19.41], [-1.406, 2.246, 19.389]]}, "structure_relaxed_in_r2scan": {"lattice_angstrom": [[0.0, 8.633, 0.0], [-7.476, -4.317, 0.0], [-3.384, -1.588, 36.059]], "species": ["Ta", "Ta", "Ta", "Ta", "Ta", "Ta", "Ta", "C", "C", "C", "C", "C", "C", "C", "Ta", "Ta", "Ta", "Ta", "Ta", "Ta", "Ta", "O", "O", "O", "O", "O", "O", "O", "O", "O", "Ga", "Ga", "Ga", "Ga", "Ga", "Ga", "O", "O", "O", "O", "O", "O", "O", "O", "O", "Ga", "Ga", "Ga", "Ga", "Ga", "Ga", "O", "O", "O", "O", "O", "O", "O", "O", "O", "Ga", "Ga", "Ga", "Ga", "Ga", "Ga", "O", "O", "O", "O", "O", "O", "O", "O", "O", "Ga", "Ga", "Ga", "Ga", "Ga", "Ga", "O", "O", "O", "O", "O", "O", "O", "O", "O", "Ga", "Ga", "Ga", "Ga", "Ga", "Ga", "O", "O", "O", "O", "O", "O", "O", "O", "O", "Ga", "Ga", "Ga", "Ga", "Ga", "Ga", "O", "O", "O", "O", "O", "O", "O", "O", "O", "Ga", "Ga", "Ga", "Ga", "Ga", "Ga", "O", "O", "O", "O", "O", "O", "O", "O", "O", "Ga", "Ga", "Ga", "Ga", "Ga", "Ga", "O", "O", "O", "O", "O", "O", "O", "O", "O", "Ga", "Ga", "Ga", "Ga", "Ga", "Ga", "O", "O", "O", "O", "O", "O", "O", "O", "O", "Ta", "Ta", "Ta", "Ta", "Ta", "Ta", "Ta", "C", "C", "C", "C", "C", "C", "C", "Ta", "Ta", "Ta", "Ta", "Ta", "Ta", "Ta", "C", "C", "C", "C", "C", "C", "C", "Ta", "Ta", "Ta", "Ta", "Ta", "Ta", "Ta", "C", "C", "C", "C", "C", "C", "C", "Ta", "Ta", "Ta", "Ta", "Ta", "Ta", "Ta", "C", "C", "C", "C", "C", "C", "C"], "cartesian_positions_angstrom": [[-1.543, 2.639, -15.371], [-4.749, 3.167, -15.405], [-2.6, 5.649, -15.394], [-3.697, 0.13, -15.342], [-6.888, 0.66, -15.339], [-0.559, 8.194, -15.303], [-5.843, -2.361, -15.298], [-4.064, -1.72, -14.164], [-5.143, 1.33, -14.062], [-6.16, 4.464, -14.003], [-0.856, 6.312, -14.055], [-2.963, 3.805, -14.061], [-7.221, -1.11, -14.009], [-1.965, 0.676, -14.008], [-6.539, 2.615, -13.099], [-3.322, 1.952, -13.013], [-4.313, 5.053, -13.016], [-0.192, 1.429, -12.944], [-5.451, -0.452, -12.884], [-1.208, 4.473, -12.864], [-2.378, -1.29, -12.826], [-1.674, 2.534, -11.664], [-4.226, -1.725, -11.595], [-6.987, -0.109, -11.351], [-1.646, 5.873, -11.319], [-4.344, 4.275, -11.175], [-4.143, 1.514, -11.203], [-6.54, 2.752, -11.147], [-6.752, -2.759, -11.148], [-1.951, -0.241, -11.101], [-0.011, 5.732, -10.259], [-2.504, 1.356, -10.249], [-5.052, -2.893, -10.245], [-4.98, 2.855, -9.982], [-7.454, -1.456, -9.911], [-2.442, 7.173, -9.74], [-0.79, 4.378, -9.019], [-5.752, -1.543, -8.979], [-3.267, 2.736, -8.979], [-3.453, 5.781, -8.97], [-0.984, 1.454, -8.979], [-5.962, 1.428, -8.938], [-5.725, 4.42, -8.902], [-0.754, 7.037, -8.884], [-3.259, 0.079, -8.87], [-2.502, 4.287, -8.173], [-7.464, -4.304, -8.152], [-5.005, 0.002, -8.128], [-2.51, 1.433, -7.502], [-7.458, 1.455, -7.491], [-4.988, 5.738, -7.497], [-1.73, 5.615, -6.721], [-6.508, -0.004, -6.708], [-1.74, 2.998, -6.717], [-6.728, -2.999, -6.715], [-3.993, 4.312, -6.712], [-1.509, 0.001, -6.707], [-4.241, -1.327, -6.698], [-4.236, 1.307, -6.686], [-6.715, 3.014, -6.684], [-0.009, 2.876, -5.891], [-2.493, -1.446, -5.897], [-4.98, 2.879, -5.887], [-4.983, -0.003, -5.291], [-7.479, -4.32, -5.302], [-2.49, 4.317, -5.312], [-3.248, -0.13, -4.474], [-0.758, 1.564, -4.476], [-3.467, 2.881, -4.474], [-5.742, 4.193, -4.475], [-3.248, 5.88, -4.478], [-5.964, -1.438, -4.471], [-0.759, 4.188, -4.478], [-5.742, 1.561, -4.467], [-0.98, 7.191, -4.476], [-2.492, 1.439, -3.657], [-4.984, -2.878, -3.657], [0.0, 5.755, -3.657], [0.0, 2.878, -3.064], [-2.492, -1.439, -3.064], [-4.984, 2.878, -3.064], [-6.72, 0.128, -2.24], [-1.736, 2.75, -2.24], [-6.498, -2.878, -2.24], [-1.736, 0.128, -2.24], [-4.228, -1.567, -2.24], [-1.513, 5.755, -2.24], [-4.228, 4.445, -2.24], [-6.72, 2.75, -2.24], [-4.005, 1.439, -2.24], [-4.984, 0.0, -1.417], [-7.476, -4.316, -1.417], [-2.492, 4.316, -1.417], [-2.492, 1.439, -0.823], [-4.984, 5.755, -0.823], [-7.476, 1.439, -0.823], [-0.757, 1.311, 0.0], [-5.741, -1.311, 0.0], [-0.979, 4.316, 0.0], [-3.249, 5.627, 0.0], [-0.757, 7.322, 0.0], [-3.471, 0.0, 0.0], [-5.741, 1.311, 0.0], [-3.249, 3.006, 0.0], [-5.963, 4.316, 0.0], [0.0, 2.878, 0.823], [-2.492, -1.439, 0.823], [-4.984, 2.878, 0.823], [-4.984, 0.0, 1.417], [-7.476, -4.316, 1.417], [-2.492, 4.316, 1.417], [-4.228, 1.567, 2.24], [-6.72, -0.128, 2.24], [-4.005, -1.439, 2.24], [-6.72, -2.75, 2.24], [-1.736, -0.128, 2.24], [-6.498, 2.878, 2.24], [-1.736, 5.884, 2.24], [-4.228, 4.188, 2.24], [-1.513, 2.878, 2.24], [-2.492, 1.439, 3.064], [-4.984, -2.878, 3.064], [0.0, 5.755, 3.064], [0.0, 2.878, 3.657], [-2.492, -1.439, 3.657], [-4.984, 2.878, 3.657], [-5.738, -1.58, 4.478], [-3.265, 0.132, 4.463], [-5.96, 1.447, 4.478], [-0.751, 7.062, 4.472], [-5.745, 4.446, 4.48], [-0.982, 1.441, 4.457], [-3.255, 2.756, 4.476], [-0.748, 4.448, 4.452], [-3.478, 5.748, 4.48], [-4.997, -0.005, 5.261], [-7.484, -4.309, 5.27], [-2.473, 4.313, 5.259], [-2.495, 1.456, 5.899], [-5.012, -2.88, 5.933], [0.016, 5.75, 5.918], [-1.56, -0.019, 6.644], [-1.758, 5.615, 6.654], [-6.51, -0.028, 6.669], [-1.745, 2.999, 6.706], [-6.707, 3.02, 6.742], [-4.211, 1.333, 6.739], [-4.196, -1.311, 6.739], [-6.736, -2.996, 6.755], [-4.074, 4.316, 6.777], [-2.485, 7.141, 7.52], [-4.982, 2.855, 7.67], [-0.022, 2.861, 7.751], [-5.034, 0.055, 8.007], [-0.072, 8.601, 8.021], [-2.512, 4.318, 8.029], [-1.166, 7.317, 8.876], [-5.766, 1.596, 8.903], [-0.879, 4.162, 8.911], [-0.776, 1.461, 8.977], [-5.948, -1.291, 8.951], [-3.211, 5.808, 9.09], [-3.588, 3.117, 9.105], [-3.593, -0.077, 9.339], [-6.102, 4.16, 9.43], [-2.3, 7.173, 10.596], [-4.203, 4.702, 10.63], [-3.071, 1.592, 10.625], [-6.308, 2.3, 10.709], [-5.238, -0.937, 10.774], [-7.459, -3.354, 10.788], [-0.995, 4.102, 10.87], [-0.37, 7.785, 11.774], [-4.546, 2.82, 11.776], [-5.651, -2.726, 11.814], [-6.668, 0.378, 11.766], [-2.427, 5.33, 11.823], [-1.389, 2.255, 11.832], [-3.502, -0.217, 11.923], [-4.935, 1.005, 13.054], [-0.649, 6.02, 13.081], [-2.853, 3.433, 13.084], [-1.732, 0.405, 13.125], [-3.865, -2.137, 13.161], [-7.086, -1.472, 13.158], [-5.964, 4.111, 13.135], [-2.096, 7.17, 14.374], [-1.025, 4.088, 14.389], [-7.426, -3.334, 14.397], [-4.224, 4.697, 14.4], [-3.164, 1.62, 14.386], [-6.365, 2.24, 14.389], [-5.281, -0.85, 14.39], [-5.69, -2.697, 15.652], [-4.585, 2.864, 15.614], [-3.499, -0.214, 15.661], [-0.333, 7.749, 15.662], [-6.697, 0.359, 15.653], [-2.402, 5.284, 15.638], [-1.362, 2.226, 15.669], [-3.872, -2.09, 16.92], [-2.812, 3.465, 16.914], [-1.742, 0.372, 16.911], [-5.999, 4.08, 16.92], [-4.933, 0.999, 16.903], [-0.673, 5.945, 16.9], [-7.058, -1.472, 16.913], [-7.473, -3.31, 18.154], [-6.374, 2.214, 18.148], [-5.307, -0.866, 18.192], [-2.088, 7.19, 18.199], [-0.991, 4.106, 18.12], [-4.187, 4.702, 18.205], [-3.166, 1.617, 18.168], [-5.656, -2.701, 19.443], [-4.576, 2.84, 19.42], [-3.528, -0.228, 19.433], [-0.308, 7.78, 19.428], [-6.708, 0.382, 19.428], [-2.452, 5.309, 19.436], [-1.385, 2.226, 19.445]]}}], "notes_on_the_results": {"notes": ["in cells 1 and 2 the two interfaces together hold much more O than the semiconductor's formula gives, as the search could add and remove atoms; a real contact with less O to draw on could have another barrier", "at electron barriers under 0.27 eV the Fermi level is inside r²SCAN's own conduction band, whose electrons may hold the barrier up", "a negative interface energy may mean that the two crystals gain by reacting, or may come from where a free chemical potential was put in its range. The barrier is that of the arrangements found, and another search could give a different one", "the search could add or remove atoms at the chemical potentials given, as if from a reservoir, and the interface energy includes what that gained; had the two crystals been their only source, with pure elements left over, the same cells would give 1.64 J/m², or less if those elements reacted in turn"]}, "run_times": ["structure search with the learned potential PET-MAD, 2 runs (221 to 236 atoms): 623 to 1,249 s each on 16 vCPUs (AMD EPYC, Intel Xeon).", "r²SCAN relaxation in our DFT code, 2 runs (221 to 236 atoms): 569 to 1,299 s each on 16 vCPUs (Intel Xeon).", "r²SCAN single point in our DFT code (236 atoms): 2,292 s on 16 vCPUs (Intel Xeon).", "r²SCAN single point in our DFT code (221 atoms): 459 s on 16 vCPUs (Intel Xeon)."]}